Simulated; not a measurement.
{"formula": "KAuThTe3", "space_group": "Cmcm", "property": "relaxed structure and formation energy", "method": {"name": "r²SCAN+rVV10", "program": "our DFT code"}, "notes": ["A learned potential took the relaxation's first steps, and DFT finished it. No distortion of lower symmetry was looked for, except any that an order of spins or orbitals brings, so the crystal may be unstable against one.", "The values with spin–orbit coupling rest on a further run, with no atom moved. All the others leave it out. In our tests on ThN and ThTe, the coupling raised the formation energy by 0.01 eV per atom in our DFT code, but by 0.06 and 0.03 in VASP.", "The hull is built from a list of measured and predicted phases of these elements, in the same method. Most of those were relaxed by a learned potential and then loosely by DFT, which in a few left the potential's cell as it was.", "In our tests the cohesive energies of 22 transition metals missed by 0.4 eV per atom on average, and a compound carries its elements' errors in proportion.", "In our tests the cohesive energies of Th to Cm missed by up to 1 eV per atom.", "A label such as Te1 counts that element's sites, in the structure's order.", "The formation energy is relative to bcc K, fcc Au, fcc Th and trigonal Te.", "Our list of phases has no other structure of this formula, so none was compared.", "Thorium has no stable isotope, so this crystal is radioactive.", "The gap in r²SCAN+rVV10 is typically 20 to 30% too narrow, by our tests.", "With spin–orbit coupling a gap in r²SCAN+rVV10 is usually too narrow, so it needn't be nearer the real one than the gap without."], "structure": {"cell": {"a": 4.441, "b": 15.489, "c": 11.51}, "sites": [["K", "4c", 0, 0.2434, 0.25], ["Au", "4c", 0, 0.5321, 0.25], ["Th", "4a", 0, 0, 0], ["Te", "4c", 0, 0.9201, 0.25], ["Te", "8f", 0, 0.3625, 0.5561]], "relaxed_in": "r²SCAN+rVV10", "before_relaxation": {"source": "a calculated one from the Alexandria database", "space_group": "Cmcm", "cell": {"a": 4.481, "b": 16.041, "c": 11.575}, "sites": [["K", "4c", 0, 0.2418, 0.25], ["Au", "4c", 0, 0.5304, 0.25], ["Th", "4a", 0, 0, 0], ["Te", "4c", 0, 0.9215, 0.25], ["Te", "8f", 0, 0.3671, 0.5551]]}}, "values": {"formation_energy_eV_per_atom": -1.147, "energy_above_hull_meV_per_atom": 0, "cohesive_energy_eV_per_atom": 4.25, "band_gap_eV": 1.27, "gap_is_direct": false, "least_direct_gap_eV": 1.28, "density_g_per_cm3": 7.14, "volume_Å3_per_atom": 32.99, "magnetic_order": "none", "formation_energy_with_spin_orbit_eV_per_atom": -1.14, "band_gap_with_spin_orbit_eV": 1.17, "least_direct_gap_with_spin_orbit_eV": 1.18, "dimensions_of_bonding": 3, "is_polar": false, "nearest_neighbours_Å": {"Au–Te": 2.77, "Th–Te": 3.13, "K–Te": 3.52}, "neighbours": {"K": "8 Te (2 at 3.52, 4 at 3.55 and 2 at 3.98 Å) and 2 Au at 3.95 Å", "Au": "4 Te (2 at 2.77 and 2 at 2.82 Å) and 4 Th at 3.67 Å [AuTe₄ tetrahedron, angles 104 to 111°]", "Th": "6 Te (2 at 3.13 and 4 at 3.14 Å) and 4 Au at 3.67 Å [ThTe₆ octahedron, angles 85 to 95°]", "Te1": "2 Au at 2.82 Å (104° apart), 2 Th at 3.13 Å and 2 K at 3.52 Å", "Te2": "1 Au at 2.77 Å, 2 Th at 3.14 Å and 3 K (2 at 3.55 and 1 at 3.98 Å)"}, "lowest_mixture_of_other_formulas": [{"formula": "KTh2Te6", "space_group": "Immm", "share_of_atoms": 0.5, "formation_energy_eV_per_atom": -1.287, "structure_is_by_analogy": true}, {"formula": "K2ThTe3", "space_group": "C2/m", "share_of_atoms": 0.333, "formation_energy_eV_per_atom": -1.471, "structure_is_by_analogy": true}, {"formula": "Au", "share_of_atoms": 0.167}], "energy_above_that_mixture_meV_per_atom": -13}, "notes_on_the_results": {"notes": ["Through its 4 Te, Au shares edges with 4 Th, and corners with 2 Au (Au–Te–Au 104°). Through its 6 Te, Th shares edges with 4 Au and 2 Th, and corners with 2 Th (Th–Te–Th 133°). That count leaves out K.", "The relaxed crystal is itself among the listed phases, one from OQMD.", "No moments survive from a start with parallel spins.", "The band gap is indirect, from Γ to the zone-boundary point k = (0, 1, 0). The least direct gap lies at Γ. Here k is in the reciprocal axes of the conventional cell."], "on_the_method": {"known_error": "On compounds with a large volume per atom in our tests, it missed measured formation enthalpies by 0.06 eV per atom and volumes by 1.7% on average. Its competing phases and elements may have used any of our builds. Put on one zero, their energies agreed within 0.13 meV per atom in nine of ten, but about one magnetic run in fifty ended in another state."}}, "run_times": {"relaxation_and_ground_state": ["The learned potential PET-MAD, first guess at the structure, which DFT may not use (12 atoms): 12 s on 4 vCPUs (Intel Xeon).", "Our DFT code, r²SCAN+rVV10 single point, 3 runs (12 atoms): from 12 s (20 k-points) to 36 s (24 k-points, spin-polarised) on 4 vCPUs (Intel Xeon), summing to 83 s.", "Our DFT code, r²SCAN+rVV10 relaxation (12 atoms, 24 k-points, 6 steps): 33 s on 4 vCPUs (Intel Xeon).", "Our DFT code, r²SCAN+rVV10 single point with band energies (12 atoms, 24 k-points, bands at 49 k-points): 16 s on 16 vCPUs (Intel Xeon).", "Our DFT code, r²SCAN+rVV10 single point with band energies (12 atoms, 24 k-points, bands at 8 k-points): 17 s on 4 vCPUs (Intel Xeon).", "Our DFT code, r²SCAN+rVV10+SOC single point with band energies, 2 runs (12 atoms, 20 k-points): 10 s (bands at 8 k-points) and 27 s (with a search for the band edges over many further k-points) on 16 vCPUs.", "Together these used 24 vCPU-minutes."]}}